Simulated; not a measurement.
{"formula": "SrAgScSe3", "space_group": "Pnma", "property": "effective masses", "method": {"name": "r²SCAN without spin–orbit coupling or phonons, as the bare bands' conductivity masses, averaged over each edge's carriers at 300 K", "program": "The DFT code and BoltzTraP2 26.3.1", "known_error": "In our tests against HSE06 with spin–orbit coupling, r²SCAN's mean masses were 8% off for the electrons of 12 semiconductors and 13% off for the holes of nine, which were mostly too light."}, "notes": ["A carrier's mass is the harmonic mean over directions.", "The distance to the next band is the least at one k-point, among the states within 0.1 eV of the edge.", "The remaining notes are on the crystal's structure and ground state.", "r²SCAN puts Cu's and Ag's filled d levels too high, so such a compound's gap is typically 0.6 to 1.1 eV too narrow, and can close."], "values": {"electron_mass_mₑ": 1.1, "electron_masses_by_direction_mₑ": {"along b": 0.46, "along a": 2.0, "along c": 7.2}, "electron_density_of_states_mass_mₑ": 2.0, "effective_density_of_conduction_states_at_300_K_per_cm3": 6.9e+19, "conduction_bottom_at": "Γ", "distance_to_the_next_conduction_band_eV": 0.0, "hole_mass_mₑ": 0.64, "hole_masses_by_direction_mₑ": {"along b": 0.3, "along c": 1.3, "along a": 1.8}, "hole_density_of_states_mass_mₑ": 0.8, "effective_density_of_valence_states_at_300_K_per_cm3": 1.8e+19, "valence_top_at": "Γ", "distance_to_the_next_valence_band_eV": 0.02}, "structure": {"cell": {"a": 13.66, "b": 4.068, "c": 10.499}, "sites": [["Ag", "4c", 0.0043, 0.25, 0.0917], ["Sr", "4c", 0.2692, 0.25, 0.5481], ["Sc", "4c", 0.4857, 0.25, 0.8328], ["Se", "4c", 0.1181, 0.25, 0.8651], ["Se", "4c", 0.1427, 0.25, 0.2622], ["Se", "4c", 0.4017, 0.25, 0.0657]], "relaxed_in": "r²SCAN", "starting_structure": "a calculated one from the Open Quantum Materials Database"}, "ground_state": {"method": "r²SCAN", "program": "dft", "energy_above_hull_meV_per_atom": 16, "magnetic_order": "none"}, "run_times": {"this_property": ["r²SCAN single point with band energies, 6 runs (24 atoms, 20 k-points): from 25 s (bands at 27 k-points) to 2.2 min (bands at 320 k-points) on 16 vCPUs (Intel Xeon), summing to 6.9 min.", "BoltzTraP2, band interpolation and Boltzmann transport (24 atoms, 8 bands, 306 irreducible k-points): 6 s on 4 vCPUs (AMD EPYC).", "Together these used 1.8 vCPU-hours."]}}